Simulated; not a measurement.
{"material": "amorphous Hf₀.₉Ga₀.₁O₁.₄₂N₀.₃₅ on GaP", "family": "amorphous insulators on silicon, germanium and other cubic channels", "design": {"channel": "GaP", "host": "Hf", "guest": "Ga", "share": 0.1, "nitrogen": 0.2}, "what": "one periodic stack of amorphous Hf₀.₉Ga₀.₁O₁.₄₂N₀.₃₅ and GaP(001), with two interfaces", "formula": "Ga52Hf39N18O69P40", "method": "A stack is periodic, with two abrupt interfaces on GaP(001), and has no native oxide, interlayer, hydrogen or fixed charge. Both of the channel's faces end in Ga. The insulator has just enough extra anions to take the electrons of the faces' cut bonds. The insulator was melted and quenched between the faces by the learned potential PET-MAD, with every mass set to 25 u, under restraints that keep the channel whole, its back bonds free of anions, the anions apart and the film unpolarised. Then r²SCAN relaxed it for up to about eight steps at one k-point, with the channel's inner planes held, and lined up the two sides by the potentials at their atoms. The insulator's edges are medians over 6 cells of the glass alone, which PET-MAD quenched and r²SCAN relaxed. They are from PBE0 with 1/ε∞ of exact exchange, in one snapshot of PET-MAD's zero-point and 300 K vibrations. The channel's edges are HSE06's at r²SCAN's lattice, with the valence edge raised as spin–orbit coupling raises r²SCAN's. The code is our DFT code, but for the channel's lattice and spin–orbit shift and the glass's ε∞, which are VASP's.", "check_against_measurements": {"summary": "This method failed its check, against internal photoemission from one group on 12 channels and photoemission from seven groups on silicon. Between channels, a change in the insulator's conduction edge over the channel's valence edge was 0.68 eV off (root mean square), where 0.5 was allowed and predicting no change gives 0.70. A change of insulator was 0.69 eV off for electrons, against 0.64, and 0.87 for holes, against 0.92. Without silica, both were about twice as far off as predicting no change. Against internal photoemission, the conduction edges of insulators other than silica lay 0.5 eV too low on silicon, on average, and 0.5 eV too high on germanium. Barriers for holes were 0.7 eV too high on average, and Al₂O₃'s and HfO₂'s on silicon 0.9 to 2.3 eV too high. Nine of the alloy channels weren't compared, SiGe among them. The channel's gap, which the barrier for electrons subtracts, is unchecked, as are the density, the permittivity and the bonds.", "properties": {}}, "caveats": ["The potential feels no long-range field, and it sets where the ions near the interface end up, and so the interface's dipole. Melting eight pairs again in r²SCAN moved their mean barriers by up to 0.7 eV, and the standard errors leave that out.", "A stack has a gap if r²SCAN gives it over 0.3 eV at its one k-point. The others are averaged in, and the mean is unsound if they are the majority.", "By our own rule, a cell is partly crystallised if its cations' strongest Bragg peak is over half a perfect crystal's. Glassy ones have 0.15 to 0.4 of it, and some lie between.", "The hybrid's gaps of these glasses can miss those of real films by about 2 eV either way. Silica's is 9.9 eV against a measured 8.9 (Afanas'ev and Stesmans, 2000)."], "this_stack": {"electron_barrier_ev": 0.992, "hole_barrier_ev": 1.519, "r2scan_gap_at_one_k_point_ev": 1.74}, "mean_of_all_stacks": {"electron_barrier_ev": 0.871, "hole_barrier_ev": 1.639, "percent_with_a_gap": 100.0}, "partly_crystallised": false, "strongest_bragg_peak_of_the_cations": 0.308, "mean_atom_of_the_channel_faces": {"bonds_to_insulator_anions": 1.875, "bonds_to_insulator_cations": 0.0, "bonds_along_the_face": 0.0, "share_with_under_four_bonds": 0.125}, "largest_force_left_ev_angstrom": 0.094, "quench_ps": 13.8, "structure_from_learned_potential": {"lattice_angstrom": [[10.9, 0.0, 0.0], [0.0, 10.9, 0.0], [0.0, 0.0, 30.48]], "sites_fractional": [["Ga", 0.9673, 0.9763, 0.4434], ["Ga", 0.2569, 0.2618, 0.4378], ["Ga", 0.9975, 0.478, 0.4463], ["Ga", 0.2013, 0.6832, 0.4387], ["Ga", 0.5452, 0.0273, 0.4558], ["Ga", 0.7717, 0.2554, 0.4507], ["Ga", 0.4856, 0.4921, 0.4546], ["Ga", 0.7571, 0.7437, 0.4513], ["P", 0.1179, 0.3682, 0.395], ["P", 0.3872, 0.1178, 0.4071], ["P", 0.1223, 0.8657, 0.407], ["P", 0.3794, 0.623, 0.4028], ["P", 0.6265, 0.3754, 0.4095], ["P", 0.8734, 0.1251, 0.3989], ["P", 0.6261, 0.8725, 0.4072], ["P", 0.8777, 0.6201, 0.4041], ["Ga", 0.996, 0.244, 0.3539], ["Ga", 0.2535, 0.9967, 0.3606], ["Ga", 0.9965, 0.7458, 0.3578], ["Ga", 0.2511, 0.499, 0.3566], ["Ga", 0.5031, 0.2514, 0.3603], ["Ga", 0.7446, 0.9961, 0.3582], ["Ga", 0.5, 0.754, 0.3592], ["Ga", 0.7478, 0.499, 0.3603], ["P", 0.125, 0.125, 0.3129], ["P", 0.375, 0.375, 0.3129], ["P", 0.125, 0.625, 0.3129], ["P", 0.375, 0.875, 0.3129], ["P", 0.625, 0.125, 0.3129], ["P", 0.875, 0.375, 0.3129], ["P", 0.625, 0.625, 0.3129], ["P", 0.875, 0.875, 0.3129], ["Ga", 0.0, 0.0, 0.2682], ["Ga", 0.25, 0.25, 0.2682], ["Ga", 0.0, 0.5, 0.2682], ["Ga", 0.25, 0.75, 0.2682], ["Ga", 0.5, 0.0, 0.2682], ["Ga", 0.75, 0.25, 0.2682], ["Ga", 0.5, 0.5, 0.2682], ["Ga", 0.75, 0.75, 0.2682], ["P", 0.125, 0.375, 0.2235], ["P", 0.375, 0.125, 0.2235], ["P", 0.125, 0.875, 0.2235], ["P", 0.375, 0.625, 0.2235], ["P", 0.625, 0.375, 0.2235], ["P", 0.875, 0.125, 0.2235], ["P", 0.625, 0.875, 0.2235], ["P", 0.875, 0.625, 0.2235], ["Ga", 0.0, 0.25, 0.1788], ["Ga", 0.25, 0.0, 0.1788], ["Ga", 0.0, 0.75, 0.1788], ["Ga", 0.25, 0.5, 0.1788], ["Ga", 0.5, 0.25, 0.1788], ["Ga", 0.75, 0.0, 0.1788], ["Ga", 0.5, 0.75, 0.1788], ["Ga", 0.75, 0.5, 0.1788], ["P", 0.125, 0.125, 0.1341], ["P", 0.375, 0.375, 0.1341], ["P", 0.125, 0.625, 0.1341], ["P", 0.375, 0.875, 0.1341], ["P", 0.625, 0.125, 0.1341], ["P", 0.875, 0.375, 0.1341], ["P", 0.625, 0.625, 0.1341], ["P", 0.875, 0.875, 0.1341], ["Ga", 0.9949, 0.0052, 0.0878], ["Ga", 0.2547, 0.2481, 0.0895], ["Ga", 0.9982, 0.5023, 0.0933], ["Ga", 0.2474, 0.7589, 0.0875], ["Ga", 0.4933, 0.0042, 0.0885], ["Ga", 0.7443, 0.2544, 0.0873], ["Ga", 0.5051, 0.4913, 0.088], ["Ga", 0.7495, 0.7544, 0.0924], ["P", 0.1211, 0.376, 0.0525], ["P", 0.3747, 0.1275, 0.0398], ["P", 0.1218, 0.893, 0.0398], ["P", 0.3825, 0.626, 0.0458], ["P", 0.6201, 0.3677, 0.0364], ["P", 0.874, 0.137, 0.0403], ["P", 0.6333, 0.8838, 0.0453], ["P", 0.8702, 0.6261, 0.0518], ["Ga", 0.997, 0.2812, 0.9978], ["Ga", 0.2106, 0.0566, 0.994], ["Ga", 0.0008, 0.7406, 0.0088], ["Ga", 0.2304, 0.5141, 0.011], ["Ga", 0.5011, 0.2254, 0.9844], ["Ga", 0.7147, 0.0451, 0.0024], ["Ga", 0.5418, 0.7236, 0.0088], ["Ga", 0.7726, 0.4927, 0.0025], ["O", 0.8439, 0.1501, 0.6449], ["Hf", 0.8356, 0.5954, 0.8115], ["Hf", 0.5093, 0.4193, 0.5713], ["N", 0.5705, 0.3035, 0.6175], ["O", 0.4849, 0.024, 0.8684], ["O", 0.8737, 0.1626, 0.5579], ["O", 0.4746, 0.9874, 0.5079], ["O", 0.3113, 0.2827, 0.8543], ["O", 0.0901, 0.3913, 0.5566], ["O", 0.9297, 0.7206, 0.9529], ["O", 0.2371, 0.8814, 0.5939], ["O", 0.6292, 0.9482, 0.7994], ["O", 0.0925, 0.4137, 0.8917], ["O", 0.4529, 0.9855, 0.6211], ["N", 0.0901, 0.0032, 0.8158], ["O", 0.1708, 0.424, 0.6377], ["N", 0.6229, 0.1121, 0.9569], ["O", 0.6907, 0.8501, 0.5408], ["Ga", 0.6465, 0.8145, 0.8388], ["O", 0.3534, 0.3834, 0.4613], ["Hf", 0.0431, 0.5456, 0.595], ["O", 0.1999, 0.5987, 0.5607], ["O", 0.0999, 0.1523, 0.5802], ["O", 0.5863, 0.2657, 0.8645], ["Hf", 0.0586, 0.3877, 0.7445], ["O", 0.6727, 0.3562, 0.5416], ["Ga", 0.5632, 0.6593, 0.5309], ["Hf", 0.6489, 0.1022, 0.8894], ["Hf", 0.5888, 0.6478, 0.9155], ["O", 0.3441, 0.3366, 0.5598], ["O", 0.5583, 0.8364, 0.7196], ["N", 0.2849, 0.1801, 0.652], ["Hf", 0.3045, 0.5123, 0.6745], ["Hf", 0.0122, 0.242, 0.5202], ["Hf", 0.1431, 0.9806, 0.8845], ["O", 0.996, 0.5359, 0.7875], ["Hf", 0.3466, 0.7153, 0.8262], ["Hf", 0.2182, 0.28, 0.6019], ["O", 0.8589, 0.0176, 0.7673], ["N", 0.4203, 0.3841, 0.7057], ["N", 0.9022, 0.6552, 0.6395], ["Hf", 0.7082, 0.33, 0.8167], ["O", 0.4179, 0.6505, 0.7664], ["N", 0.6373, 0.5729, 0.688], ["O", 0.1473, 0.1564, 0.8767], ["Hf", 0.2931, 0.7157, 0.5993], ["O", 0.1721, 0.5301, 0.7199], ["O", 0.8511, 0.8784, 0.474], ["Hf", 0.2181, 0.2853, 0.9227], ["O", 0.4901, 0.7788, 0.9532], ["O", 0.1453, 0.6554, 0.6393], ["O", 0.3084, 0.5369, 0.8465], ["N", 0.9102, 0.4222, 0.9723], ["Hf", 0.539, 0.9398, 0.5644], ["O", 0.1733, 0.2689, 0.4914], ["Ga", 0.5615, 0.319, 0.6768], ["O", 0.9453, 0.4923, 0.7017], ["O", 0.2727, 0.9841, 0.9401], ["Hf", 0.2502, 0.458, 0.5126], ["O", 0.3745, 0.132, 0.7829], ["Hf", 0.8941, 0.0103, 0.8308], ["Hf", 0.5845, 0.5615, 0.7525], ["Hf", 0.0304, 0.5316, 0.9399], ["O", 0.7972, 0.1598, 0.8536], ["O", 0.119, 0.6311, 0.9892], ["O", 0.7364, 0.6764, 0.8755], ["Hf", 0.8004, 0.0061, 0.5245], ["O", 0.6512, 0.8259, 0.6307], ["O", 0.893, 0.9139, 0.58], ["Hf", 0.3576, 0.2011, 0.7139], ["O", 0.7333, 0.9254, 0.8816], ["O", 0.8566, 0.409, 0.6041], ["N", 0.8928, 0.8154, 0.8231], ["O", 0.4188, 0.5313, 0.6154], ["Hf", 0.119, 0.5194, 0.8387], ["O", 0.1102, 0.3501, 0.8085], ["Hf", 0.7604, 0.8648, 0.7484], ["O", 0.7453, 0.4805, 0.7699], ["Hf", 0.8876, 0.7799, 0.8924], ["O", 0.5077, 0.4966, 0.9094], ["O", 0.2079, 0.4492, 0.956], ["O", 0.3955, 0.2701, 0.9401], ["Hf", 0.2626, 0.9969, 0.6443], ["O", 0.814, 0.4498, 0.8485], ["O", 0.9748, 0.0712, 0.4942], ["Hf", 0.7975, 0.1676, 0.7173], ["O", 0.9148, 0.6215, 0.5527], ["Ga", 0.4684, 0.0051, 0.8038], ["O", 0.6947, 0.1113, 0.4786], ["O", 0.1711, 0.7882, 0.727], ["Hf", 0.5547, 0.6639, 0.6381], ["N", 0.1219, 0.187, 0.969], ["O", 0.9952, 0.6261, 0.8777], ["O", 0.6973, 0.2165, 0.7679], ["Hf", 0.5632, 0.9694, 0.6749], ["O", 0.738, 0.9868, 0.6983], ["N", 0.9178, 0.7658, 0.7357], ["Hf", 0.7845, 0.5007, 0.5291], ["O", 0.3667, 0.8748, 0.7904], ["O", 0.6588, 0.6209, 0.9775], ["Hf", 0.8, 0.4954, 0.6611], ["Hf", 0.2043, 0.1886, 0.8103], ["O", 0.198, 0.2489, 0.7439], ["O", 0.5434, 0.4378, 0.8064], ["Hf", 0.8016, 0.745, 0.5912], ["Hf", 0.0576, 0.8279, 0.7799], ["O", 0.3613, 0.9752, 0.7011], ["O", 0.4641, 0.7583, 0.5706], ["O", 0.5406, 0.1464, 0.6977], ["N", 0.1348, 0.5612, 0.4722], ["N", 0.4454, 0.537, 0.5145], ["Hf", 0.9694, 0.0531, 0.6131], ["O", 0.0819, 0.9911, 0.6569], ["O", 0.9473, 0.2504, 0.7351], ["N", 0.6641, 0.5943, 0.5843], ["O", 0.6679, 0.074, 0.5728], ["N", 0.6924, 0.6244, 0.4903], ["Hf", 0.7367, 0.2454, 0.5969], ["Hf", 0.3613, 0.7975, 0.7253], ["Hf", 0.0283, 0.6632, 0.6942], ["O", 0.2697, 0.8399, 0.8748], ["N", 0.3747, 0.7049, 0.6662], ["O", 0.1592, 0.7054, 0.814], ["O", 0.7321, 0.3278, 0.6867], ["N", 0.8908, 0.3673, 0.4856], ["Hf", 0.4142, 0.8944, 0.9092], ["Hf", 0.4479, 0.3962, 0.8602], ["O", 0.9736, 0.9452, 0.8984], ["O", 0.6797, 0.7036, 0.7869], ["N", 0.4995, 0.7581, 0.8665]]}, "structure_after_r2scan": {"lattice_angstrom": [[10.9, 0.0, 0.0], [0.0, 10.9, 0.0], [0.0, 0.0, 30.48]], "sites_fractional": [["Ga", 0.9692, 0.9756, 0.443], ["Ga", 0.2597, 0.2615, 0.4371], ["Ga", 0.9995, 0.4779, 0.4458], ["Ga", 0.2038, 0.6856, 0.4392], ["Ga", 0.5472, 0.0273, 0.4555], ["Ga", 0.7739, 0.2554, 0.4504], ["Ga", 0.4877, 0.4921, 0.4541], ["Ga", 0.7589, 0.7423, 0.4521], ["P", 0.1191, 0.3674, 0.3946], ["P", 0.3893, 0.1171, 0.4067], ["P", 0.1233, 0.8655, 0.4064], ["P", 0.3809, 0.6237, 0.4026], ["P", 0.6282, 0.3753, 0.4091], ["P", 0.8751, 0.1248, 0.3987], ["P", 0.6279, 0.8716, 0.4073], ["P", 0.8791, 0.6204, 0.404], ["Ga", 0.9964, 0.2441, 0.3537], ["Ga", 0.254, 0.9969, 0.3606], ["Ga", 0.9972, 0.7461, 0.3578], ["Ga", 0.2516, 0.5, 0.3568], ["Ga", 0.5038, 0.2518, 0.3603], ["Ga", 0.7451, 0.9961, 0.3584], ["Ga", 0.501, 0.7548, 0.3592], ["Ga", 0.7487, 0.4994, 0.3601], ["P", 0.125, 0.125, 0.3129], ["P", 0.375, 0.375, 0.3129], ["P", 0.125, 0.625, 0.3129], ["P", 0.375, 0.875, 0.3129], ["P", 0.625, 0.125, 0.3129], ["P", 0.875, 0.375, 0.3129], ["P", 0.625, 0.625, 0.3129], ["P", 0.875, 0.875, 0.3129], ["Ga", 0.0, 0.0, 0.2682], ["Ga", 0.25, 0.25, 0.2682], ["Ga", 0.0, 0.5, 0.2682], ["Ga", 0.25, 0.75, 0.2682], ["Ga", 0.5, 0.0, 0.2682], ["Ga", 0.75, 0.25, 0.2682], ["Ga", 0.5, 0.5, 0.2682], ["Ga", 0.75, 0.75, 0.2682], ["P", 0.125, 0.375, 0.2235], ["P", 0.375, 0.125, 0.2235], ["P", 0.125, 0.875, 0.2235], ["P", 0.375, 0.625, 0.2235], ["P", 0.625, 0.375, 0.2235], ["P", 0.875, 0.125, 0.2235], ["P", 0.625, 0.875, 0.2235], ["P", 0.875, 0.625, 0.2235], ["Ga", 0.0, 0.25, 0.1788], ["Ga", 0.25, 0.0, 0.1788], ["Ga", 0.0, 0.75, 0.1788], ["Ga", 0.25, 0.5, 0.1788], ["Ga", 0.5, 0.25, 0.1788], ["Ga", 0.75, 0.0, 0.1788], ["Ga", 0.5, 0.75, 0.1788], ["Ga", 0.75, 0.5, 0.1788], ["P", 0.125, 0.125, 0.1341], ["P", 0.375, 0.375, 0.1341], ["P", 0.125, 0.625, 0.1341], ["P", 0.375, 0.875, 0.1341], ["P", 0.625, 0.125, 0.1341], ["P", 0.875, 0.375, 0.1341], ["P", 0.625, 0.625, 0.1341], ["P", 0.875, 0.875, 0.1341], ["Ga", 0.9946, 0.0048, 0.0877], ["Ga", 0.2542, 0.2481, 0.089], ["Ga", 0.998, 0.5022, 0.093], ["Ga", 0.2475, 0.7576, 0.0872], ["Ga", 0.4932, 0.0042, 0.0878], ["Ga", 0.7428, 0.2546, 0.087], ["Ga", 0.5044, 0.4916, 0.0877], ["Ga", 0.7491, 0.7545, 0.0921], ["P", 0.1204, 0.3756, 0.0516], ["P", 0.3725, 0.1265, 0.0383], ["P", 0.1198, 0.8907, 0.0393], ["P", 0.3814, 0.6247, 0.045], ["P", 0.6181, 0.3668, 0.0356], ["P", 0.8728, 0.1366, 0.0404], ["P", 0.6321, 0.8821, 0.0446], ["P", 0.8691, 0.6253, 0.051], ["Ga", 0.9955, 0.2794, 0.9975], ["Ga", 0.2078, 0.0516, 0.993], ["Ga", 0.9991, 0.7381, 0.0068], ["Ga", 0.2292, 0.5139, 0.0093], ["Ga", 0.4978, 0.2233, 0.9817], ["Ga", 0.7127, 0.0448, 0.002], ["Ga", 0.5406, 0.7218, 0.0075], ["Ga", 0.7711, 0.4922, 0.0017], ["O", 0.8477, 0.1421, 0.6438], ["Hf", 0.8262, 0.5863, 0.8092], ["Hf", 0.511, 0.4169, 0.571], ["N", 0.5689, 0.2968, 0.6162], ["O", 0.4798, 0.0161, 0.8679], ["O", 0.8763, 0.1624, 0.5576], ["O", 0.4774, 0.9845, 0.5074], ["O", 0.3034, 0.28, 0.8518], ["O", 0.0924, 0.3912, 0.5558], ["O", 0.927, 0.7139, 0.9509], ["O", 0.2394, 0.8833, 0.5943], ["O", 0.6239, 0.9424, 0.7982], ["O", 0.0873, 0.4068, 0.8911], ["O", 0.4549, 0.9875, 0.6205], ["N", 0.0866, 0.9971, 0.8149], ["O", 0.1737, 0.4274, 0.6364], ["N", 0.6199, 0.108, 0.9558], ["O", 0.6932, 0.8492, 0.5393], ["Ga", 0.6392, 0.8046, 0.8361], ["O", 0.3557, 0.3831, 0.4603], ["Hf", 0.0465, 0.5469, 0.5932], ["O", 0.2023, 0.6008, 0.5592], ["O", 0.1052, 0.152, 0.58], ["O", 0.5796, 0.2539, 0.8637], ["Hf", 0.057, 0.386, 0.7429], ["O", 0.6737, 0.3535, 0.5413], ["Ga", 0.5651, 0.6564, 0.5313], ["Hf", 0.6451, 0.0932, 0.8887], ["Hf", 0.5866, 0.6434, 0.9146], ["O", 0.3451, 0.335, 0.5593], ["O", 0.5551, 0.8324, 0.7167], ["N", 0.2912, 0.188, 0.6531], ["Hf", 0.3084, 0.5117, 0.6744], ["Hf", 0.0148, 0.2417, 0.5201], ["Hf", 0.1388, 0.9737, 0.8838], ["O", 0.9896, 0.5308, 0.7856], ["Hf", 0.3412, 0.7053, 0.8253], ["Hf", 0.2202, 0.2817, 0.602], ["O", 0.8569, 0.0135, 0.7661], ["N", 0.4375, 0.3919, 0.7091], ["N", 0.9032, 0.653, 0.638], ["Hf", 0.7029, 0.3211, 0.8166], ["O", 0.4147, 0.6446, 0.7647], ["N", 0.6394, 0.5702, 0.6867], ["O", 0.1457, 0.1491, 0.8762], ["Hf", 0.2929, 0.7172, 0.599], ["O", 0.173, 0.5251, 0.7185], ["O", 0.8534, 0.8782, 0.4733], ["Hf", 0.212, 0.281, 0.9218], ["O", 0.487, 0.7745, 0.952], ["O", 0.145, 0.6571, 0.6379], ["O", 0.3021, 0.5295, 0.8463], ["N", 0.9088, 0.4203, 0.9714], ["Hf", 0.542, 0.9383, 0.564], ["O", 0.1735, 0.2696, 0.49], ["Ga", 0.5671, 0.3149, 0.6757], ["O", 0.944, 0.4895, 0.6998], ["O", 0.2672, 0.9784, 0.9388], ["Hf", 0.2527, 0.4572, 0.5117], ["O", 0.3708, 0.1252, 0.782], ["Hf", 0.8898, 0.0031, 0.8299], ["Hf", 0.5679, 0.5373, 0.749], ["Hf", 0.0282, 0.5292, 0.9388], ["O", 0.7903, 0.1518, 0.8517], ["O", 0.1189, 0.6307, 0.9873], ["O", 0.7327, 0.6665, 0.8736], ["Hf", 0.8026, 0.0061, 0.5237], ["O", 0.6521, 0.8268, 0.6288], ["O", 0.8978, 0.9114, 0.5787], ["Hf", 0.3629, 0.2045, 0.7158], ["O", 0.7276, 0.9155, 0.8799], ["O", 0.8569, 0.4088, 0.601], ["N", 0.8891, 0.8089, 0.8204], ["O", 0.4217, 0.5271, 0.6158], ["Hf", 0.1123, 0.5114, 0.8378], ["O", 0.0978, 0.3419, 0.8075], ["Hf", 0.7596, 0.8568, 0.7477], ["O", 0.734, 0.4726, 0.7685], ["Hf", 0.8825, 0.7721, 0.8902], ["O", 0.5067, 0.4924, 0.9092], ["O", 0.2051, 0.4463, 0.9546], ["O", 0.3939, 0.2689, 0.9359], ["Hf", 0.2663, 0.0035, 0.6439], ["O", 0.8112, 0.44, 0.8465], ["O", 0.9764, 0.0716, 0.4935], ["Hf", 0.8046, 0.1599, 0.7157], ["O", 0.9161, 0.622, 0.5514], ["Ga", 0.4636, 0.9982, 0.8037], ["O", 0.6969, 0.1103, 0.4776], ["O", 0.1707, 0.7843, 0.7257], ["Hf", 0.556, 0.6648, 0.6386], ["N", 0.119, 0.183, 0.9683], ["O", 0.9916, 0.6196, 0.876], ["O", 0.704, 0.2181, 0.7648], ["Hf", 0.565, 0.9691, 0.6743], ["O", 0.738, 0.982, 0.6975], ["N", 0.9185, 0.7652, 0.7331], ["Hf", 0.7875, 0.4961, 0.529], ["O", 0.3624, 0.8682, 0.7896], ["O", 0.6574, 0.6195, 0.9767], ["Hf", 0.8001, 0.4945, 0.659], ["Hf", 0.1982, 0.1845, 0.8095], ["O", 0.2048, 0.2563, 0.7439], ["O", 0.5361, 0.4271, 0.8076], ["Hf", 0.8043, 0.7451, 0.5898], ["Hf", 0.0569, 0.8234, 0.7787], ["O", 0.3592, 0.9743, 0.7003], ["O", 0.4642, 0.7575, 0.5701], ["O", 0.5422, 0.1458, 0.6975], ["N", 0.1378, 0.5604, 0.4712], ["N", 0.4468, 0.5351, 0.514], ["Hf", 0.9745, 0.0505, 0.6116], ["O", 0.086, 0.9942, 0.6566], ["O", 0.9571, 0.2423, 0.7297], ["N", 0.6642, 0.593, 0.5842], ["O", 0.6706, 0.0725, 0.5719], ["N", 0.6945, 0.6204, 0.4902], ["Hf", 0.7395, 0.2432, 0.5977], ["Hf", 0.3606, 0.7961, 0.7249], ["Hf", 0.0277, 0.6604, 0.6928], ["O", 0.2639, 0.8318, 0.8733], ["N", 0.3746, 0.6998, 0.6658], ["O", 0.1544, 0.6967, 0.8121], ["O", 0.7393, 0.3201, 0.6811], ["N", 0.8929, 0.3667, 0.4848], ["Hf", 0.4081, 0.8859, 0.908], ["Hf", 0.4439, 0.3858, 0.8621], ["O", 0.9685, 0.9381, 0.8964], ["O", 0.6753, 0.6987, 0.785], ["N", 0.494, 0.75, 0.8651]]}, "definitions": "The barrier for holes is the channel's valence edge less the insulator's, and that for electrons is the insulator's conduction edge less the channel's. By our own rule, the glass's valence edge passes over one filled level for every 20 anions, which in oxides usually puts it 0.2 to 0.7 eV under the highest, and with nitrogen can put it further. Its conduction edge passes over up to as many empty levels that are spread over fewer than ten atoms.", "run_times": ["r²SCAN and HSE06 on the channel's crystal in our DFT code (8 atoms): 15 s on 16 vCPUs (AMD EPYC).", "melt, quench and vibrations of the glass with PET-MAD, 6 runs (108 atoms): 1,229 to 2,431 s each on 4 vCPUs (AMD EPYC, Intel Xeon).", "r²SCAN relaxation of the glass in our DFT code, 6 runs (108 atoms): 190 to 1,023 s each on 16 vCPUs (AMD EPYC, Intel Xeon).", "levels of the glass in our DFT code, once with HSE06 and twice with dielectric-dependent PBE0, 6 runs (108 atoms): 527 to 1,532 s each on 16 vCPUs (AMD EPYC, Intel Xeon).", "melt and quench of the insulator on the channel with PET-MAD, 10 runs (218 atoms): 523 to 1,389 s each on 16 vCPUs (AMD EPYC, Intel Xeon).", "r²SCAN relaxation of the stack in our DFT code, 10 runs (218 atoms): 159 to 808 s each on 16 vCPUs (Intel Xeon)."]}